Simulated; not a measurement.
{"formula": "ScIr3B4", "space_group": "P6_3/m", "property": "phonon spectrum", "method": {"name": "harmonic phonons by finite displacements in r²SCAN", "program": "The DFT code for the forces and phonopy 4.13 for the interpolation, with our own scripts for the force constants and sums", "known_error": "In our tests on crystals that r²SCAN makes metals without moments, the entropy at 298 K was typically 2% from the measured one and at worst 13% too low (13 crystals), the highest optical frequency at Γ, without any longitudinal shift, typically 4% and at worst 14% (14), and the zone's boundary wasn't tested."}, "notes": ["The force constants are from frozen waves at 6 distinct wavevectors, on a superlattice that is at least 13 Å across.", "The electrons are smeared by 0.15 eV, which weakens any anomaly that comes from the Fermi surface.", "The sums over the modes are given whether or not the crystal survives to each temperature, and leave out anharmonicity, thermal expansion and the electrons' part.", "The k-points can move a metal's low modes far: in our tests a denser mesh raised one by half in one metal, and made a large imaginary one real in another.", "An instability that the Fermi surface causes between the calculated wavevectors could be missed, as could a weak one to a uniform strain.", "The Debye temperature is that of a Debye spectrum with the same mean frequency, and can lie far from the usual one, which rests on the sound waves.", "The dispersion's lines are in the reciprocal axes of the conventional cell, and run from Γ up to the wave that doubles the primitive cell. A point with * is interpolated, which is least sure for the lowest branches, and can make a real mode imaginary.", "The values leave out spin–orbit coupling."], "values": {"has_imaginary_modes": false, "highest_frequency_cm-1": 1012, "optical_frequencies_at_gamma_cm-1": [104, 104, 121, 123, 134, 134, 139, 139, 151, 151, 162, 181, 187, 187, 191, 207, 225, 229, 229, 240, 266, 266, 288, 288, 357, 357, 489, 489, 494, 494, 500, 513, 532, 535, 535, 540, 540, 575, 631, 636, 636, 643, 670, 670, 1012], "frequencies_at_zone_boundary_cm-1": {"M": [59, 72, 82, 82, 101, 102, 113, 123, 126, 134, 145, 155, 158, 165, 169, 177, 189, 200, 209, 221, 230, 248, 248, 266, 269, 289, 294, 366, 385, 483, 492, 492, 498, 506, 509, 517, 524, 537, 547, 562, 570, 625, 632, 635, 645, 666, 675, 1012], "L": [104, 104, 113, 113, 128, 128, 136, 136, 144, 144, 148, 148, 167, 167, 175, 175, 182, 182, 237, 237, 245, 245, 269, 269, 338, 338, 344, 344, 500, 500, 509, 509, 523, 523, 525, 525, 533, 533, 566, 566, 620, 620, 630, 630, 634, 634, 683, 683], "A": [107, 107, 107, 107, 120, 120, 136, 136, 136, 136, 152, 152, 170, 170, 177, 177, 177, 177, 244, 244, 244, 244, 260, 260, 341, 341, 341, 341, 502, 502, 502, 502, 522, 522, 532, 532, 532, 532, 559, 559, 611, 611, 642, 642, 642, 642, 686, 686]}, "dispersion_cm-1": {"(ζ, 0, 0)": {"ζ = 0": [0, 0, 0, 104, 104, 121, 123, 134, 134, 139, 139, 151, 151, 162, 181, 187, 187, 191, 207, 225, 229, 229, 240, 266, 266, 288, 288, 357, 357, 489, 489, 494, 494, 500, 513, 532, 535, 535, 539, 539, 575, 631, 636, 636, 643, 670, 670, 1012], "ζ = 1/4*": [37, 40, 69, 96, 102, 105, 114, 128, 134, 140, 146, 149, 154, 164, 176, 180, 188, 197, 207, 224, 230, 240, 245, 266, 267, 288, 291, 361, 371, 485, 490, 494, 496, 502, 512, 521, 528, 537, 544, 553, 573, 628, 633, 635, 645, 668, 673, 1012], "ζ = 1/2": [59, 72, 82, 82, 101, 102, 113, 123, 126, 134, 145, 155, 158, 165, 169, 177, 189, 200, 209, 221, 230, 248, 248, 266, 269, 289, 294, 366, 385, 483, 492, 492, 498, 506, 509, 517, 524, 537, 547, 562, 570, 625, 632, 635, 645, 666, 675, 1012]}, "(ζ, ζ, 0)": {"ζ = 0": [0, 0, 0, 104, 104, 121, 123, 134, 134, 139, 139, 151, 151, 162, 181, 187, 187, 191, 207, 225, 229, 229, 240, 266, 266, 288, 288, 357, 357, 489, 489, 494, 494, 500, 513, 532, 535, 535, 539, 539, 575, 631, 636, 636, 643, 670, 670, 1012], "ζ = 1/3*": [65, 79, 79, 88, 88, 91, 124, 129, 129, 137, 137, 144, 164, 164, 165, 184, 184, 201, 215, 215, 232, 250, 254, 254, 275, 292, 292, 377, 377, 487, 487, 492, 500, 508, 508, 517, 528, 528, 551, 567, 567, 628, 628, 636, 653, 653, 679, 1012], "ζ = 1/2": [59, 72, 82, 82, 101, 102, 113, 123, 126, 134, 145, 155, 158, 165, 169, 177, 189, 200, 209, 221, 230, 248, 248, 266, 269, 289, 294, 366, 385, 483, 492, 492, 498, 506, 509, 517, 524, 537, 547, 562, 570, 625, 632, 635, 645, 666, 675, 1012]}, "(0, 0, ζ)": {"ζ = 0": [0, 0, 0, 104, 104, 121, 123, 134, 134, 139, 139, 151, 151, 162, 181, 187, 187, 191, 207, 225, 229, 229, 240, 266, 266, 288, 288, 357, 357, 489, 489, 494, 494, 500, 513, 532, 535, 535, 539, 539, 575, 631, 636, 636, 643, 670, 670, 1012], "ζ = 1/4": [71, 71, 112, 120, 120, 120, 120, 120, 131, 151, 151, 161, 161, 163, 165, 180, 180, 182, 230, 230, 234, 254, 259, 259, 311, 311, 351, 351, 398, 503, 503, 506, 506, 517, 525, 527, 527, 530, 530, 540, 569, 619, 625, 635, 635, 654, 654, 924], "ζ = 1/2": [107, 107, 107, 107, 120, 120, 136, 136, 136, 136, 152, 152, 170, 170, 177, 177, 177, 177, 244, 244, 244, 244, 260, 260, 341, 341, 341, 341, 502, 502, 502, 502, 522, 522, 532, 532, 532, 532, 559, 559, 611, 611, 642, 642, 642, 642, 686, 686]}}, "density_of_states": {"bin_width_cm-1": 100, "percent_of_modes": [5, 32, 14, 8, 4, 22, 13, 0, 0, 1, 0]}, "mean_frequency_cm-1": 348, "mean_frequency_by_element_cm-1": {"Sc": 257, "Ir": 148, "B": 521}, "debye_temperature_of_the_mean_frequency_K": 667, "widest_gap_cm-1": 0, "zero_point_energy_meV_per_atom": 64.7, "vibrational_free_energy_meV_per_atom": {"50 K": 65, "100 K": 63, "200 K": 53, "298 K": 35, "600 K": -55, "1000 K": -230}, "vibrational_entropy_J_per_K_mol_atoms": {"50 K": 1.3, "100 K": 5.4, "200 K": 13.7, "298 K": 20.6, "600 K": 35.7, "1000 K": 47.8}, "isochoric_heat_capacity_J_per_K_mol_atoms": {"50 K": 3.3, "100 K": 8.7, "200 K": 15.5, "298 K": 19.2, "600 K": 23.2, "1000 K": 24.3}, "isochoric_specific_heat_at_298_K_J_per_g_K": 0.231, "mean_on_site_force_constant_N_per_m": {"Sc": 191, "Ir": 297, "B": 186}, "rms_displacement_along_one_axis_at_298_K_Å": {"Sc": 0.06, "Ir": 0.052, "B": 0.073}, "rms_displacement_along_one_axis_at_0_K_Å": {"Sc": 0.04, "Ir": 0.026, "B": 0.058}, "rms_displacement_by_axis_at_298_K_Å": {"Sc": {"c": 0.06, "perpendicular to c": 0.06}, "Ir": {"c": 0.052, "perpendicular to c": 0.053}, "B": {"c": 0.073, "perpendicular to c": 0.073}}}, "structure": {"cell": {"a": 7.58, "c": 3.457}, "sites": [["Sc", "2c", "1/3", "2/3", 0.25], ["Ir", "6h", 0.3295, 0.0766, 0.25], ["B", "2b", 0, 0, 0], ["B", "6h", 0.4516, 0.4014, 0.25]], "relaxed_in": "r²SCAN", "starting_structure": "a measured one from the Crystallography Open Database"}, "ground_state": {"method": "r²SCAN", "program": "dft", "energy_above_hull_meV_per_atom": 0, "magnetic_order": "none"}, "notes_on_the_results": {"notes": ["The zone's boundary is listed only where a wave doubles the cell. The softest mode there has 91% of its kinetic energy on Ir, and moves the atoms mostly along c. B moves furthest.", "The spectrum has no gap wider than 6 cm⁻¹."]}, "run_times": {"this_property": ["r²SCAN single point, 63 runs: from 17 s (16 atoms, 768 k-points) to 10 min (64 atoms, 192 k-points) on 16 vCPUs, summing to 2.3 h.", "phonopy, phonon spectrum and thermal properties from given force constants (16 atoms): 2 s on 4 vCPUs (Intel Xeon).", "phonopy, phonon density of states from given force constants (16 atoms): 2 s on 4 vCPUs (Intel Xeon).", "phonopy, phonon dispersion from given force constants (16 atoms): 1 s on 4 vCPUs (Intel Xeon).", "Together these used 38 vCPU-hours."]}}